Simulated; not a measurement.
{"formula": "Si3N4", "space_group": "P31c", "property": "core-level binding energy in X-ray photoemission", "of": {"line": "Si 2p3/2"}, "method": {"name": "HSE06 without the valence electrons' spin–orbit coupling, with a core electron taken out of one atom in a supercell of 84 atoms, and the valence electrons relaxed (ΔSCF)", "program": "dft", "known_error": "In our tests without moments, this calculation in HSE06 missed 25 measured lines of B to Ti by 0.45 eV on average, mostly on the low side."}, "notes": ["The hole leaves the supercell charged. The DFT code adds 0.53 eV for its periodic images, with the electrons' permittivity of 4.0 that it gives in r²SCAN.", "Counted from the valence band's top, an energy tells as much of that top as of the atom's charge, and a spectrum that is counted from the Fermi level would lie higher.", "The sites of Si are numbered as the structure lists them, and a value without a site is the mean over its atoms.", "The energies are the calculation's own, with no measured line to set their scale. In the supercell, the DFT code's search for a lower state of the electrons was off. Satellites, vibrations and surfaces are left out.", "The remaining notes are on the crystal's structure and ground state.", "The gap in r²SCAN is typically 20 to 30% too narrow, by our tests."], "structure": {"cell": {"a": 7.752, "c": 5.62}, "sites": [["Si", "6c", 0.082, 0.5125, 0], ["Si", "6c", 0.0863, 0.8329, 0.2921], ["N", "2a", 0, 0, 0.2927], ["N", "2b", "1/3", "2/3", 0.9444], ["N", "6c", 0.0034, 0.6852, 0.0386], ["N", "6c", 0.0455, 0.3902, 0.2727]], "relaxed_in": "r²SCAN", "starting_structure": "a calculated one from the Materials Project"}, "values": {"binding_energy_from_the_valence_band_top_eV": 99.52, "binding_energy_from_the_valence_band_top_by_site_eV": {"Si1": 99.48, "Si2": 99.56}, "counted_from": "the valence band's top"}, "ground_state": {"method": "r²SCAN", "program": "dft", "energy_above_hull_meV_per_atom": 0, "magnetic_order": "none"}, "notes_on_the_results": {"notes": ["The same calculation in plain r²SCAN gives a mean of 101.87 eV. Part of that difference is the core's own, and alike in all of the element's crystals."]}, "run_times": {"this_property": ["HSE06 single point (28 atoms, 12 k-points): 17 s on 16 vCPUs (AMD EPYC).", "r²SCAN DFPT permittivity and Born charges with their ground state (28 atoms, 36 k-points, 36-point k-mesh for the density and further k-points of its own for the field's response): 14 s on 16 vCPUs (AMD EPYC).", "pydefect, image-charge correction: 2 s on 4 vCPUs (AMD EPYC).", "HSE06 ΔSCF core-level binding energy from a ground state and a spin-polarised core-hole run, 2 runs (84 atoms, 4 k-points): 14 to 16 min each on 16 vCPUs (AMD EPYC).", "r²SCAN single point (28 atoms, 12 k-points): 8 s on 4 vCPUs (AMD EPYC).", "r²SCAN ΔSCF core-level binding energy from a ground state and a spin-polarised core-hole run, 2 runs (84 atoms, 4 k-points): 34 to 36 s each on 16 vCPUs (AMD EPYC).", "Together these used 8.5 vCPU-hours."]}}